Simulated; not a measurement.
{"material": "amorphous Nb₀.₉Al₀.₁O₂.₄ on GaN", "family": "amorphous insulators on GaN and silicon carbide", "design": {"channel": "GaN", "host": "Nb", "guest": "Al", "share": 0.1, "nitrogen": 0}, "what": "one periodic stack of amorphous Nb₀.₉Al₀.₁O₂.₄ and GaN(0001), with two interfaces", "formula": "Al3Ga120Nb27H18N120O81", "method": "Quenched from the melt with the learned potential PET-MAD, and partly relaxed in r²SCAN with the channel's inner planes held. The barriers use this stack's line-up, HSE06 edges for the channel, and dielectric-dependent PBE0 edges for the vibrating glass. The channel is two mirrored halves, whose backs are capped with hydrogen and face each other across a gap.", "check_against_measurements": {"summary": "Barriers for holes were compared with 18 photoemission values from three groups, mostly of simple oxides on GaN. A change of insulator within one group's values was 0.63 eV off, against 1.03 eV for predicting no change, but among the metal oxides alone it was hardly better than predicting no change. Barriers for electrons failed the same check (1.6 eV off, no better than no change), and oxynitrides, the interface's own dipole and the other properties are unchecked.", "properties": {"barrier for holes": {"bar": "missed, with an error in a change of 0.63 eV, where 0.5 was allowed and predicting no change gives 1.03", "least_change_taken_as_resolved": "0.65 eV"}}, "failed": {"barrier for electrons": "an error in a change of 1.63 eV, against a bar of 0.50 and 1.60 for predicting no change"}}, "known_limit": "Against 12 measured cases on GaN and SiC, ten of this method's conduction edges were within about 0.8 eV, as often high as low. MgO's was about 3 eV too low, and that of an oxide of Al and Ti 1.5 eV too high. So a change in the barrier for electrons between insulators was no better than predicting none.", "caveats": ["By our own rule, a cell is partly crystallised if its cations' strongest Bragg peak is over half a perfect crystal's. Glassy ones have 0.15 to 0.4 of it, and some lie between.", "The hybrid's gaps of these glasses can miss those of real films by about 2 eV either way. Silica's is 9.9 eV against a measured 8.9 (Afanas'ev and Stesmans, 2000), and MgO's barriers on GaN are 2.3 eV for holes and 0.1 for electrons, against a measured 1.2 and 2.8 (Supardan and colleagues, 2019)."], "quench_ps": 14.1, "partly_crystallised": false, "strongest_bragg_peak_of_the_cations": 0.282, "barriers_ev": {"electrons": 0.861, "holes": 1.335}, "r2scan_gap_at_one_k_point_ev": 2.389, "largest_force_left_ev_angstrom": 0.232, "structure_from_learned_potential": {"lattice_angstrom": [[9.567, 5.524, 0.0], [-9.567, 5.524, 0.0], [0.0, 0.0, 50.48]], "sites_fractional": [["Ga", 1.0, 0.5031, 0.5556], ["Ga", 0.1662, 0.8344, 0.5538], ["Ga", 0.9967, 0.997, 0.5577], ["Ga", 0.1736, 0.3353, 0.5571], ["Ga", 0.3326, 0.6704, 0.5552], ["Ga", 0.3333, 0.1695, 0.5545], ["Ga", 0.5033, 0.5123, 0.5563], ["Ga", 0.6699, 0.8412, 0.5564], ["Ga", 0.502, 0.0046, 0.5545], ["Ga", 0.6682, 0.3387, 0.5557], ["Ga", 0.8308, 0.6685, 0.554], ["Ga", 0.8342, 0.1722, 0.5541], ["N", 0.1664, 0.668, 0.5428], ["N", 0.3342, 0.0026, 0.5422], ["N", 0.1627, 0.1635, 0.5436], ["N", 0.3334, 0.5039, 0.543], ["N", 0.5011, 0.8371, 0.543], ["N", 0.5001, 0.3411, 0.5442], ["N", 0.6688, 0.6758, 0.5422], ["N", 0.8362, 0.0045, 0.5433], ["N", 0.6658, 0.1719, 0.5423], ["N", 0.8344, 0.5025, 0.5418], ["N", 0.0001, 0.835, 0.5429], ["N", 0.0065, 0.3381, 0.5442], ["Ga", 0.1667, 0.6665, 0.5042], ["Ga", 0.3337, 0.0004, 0.5039], ["Ga", 0.1652, 0.1657, 0.5048], ["Ga", 0.3333, 0.5002, 0.5046], ["Ga", 0.5005, 0.8336, 0.5044], ["Ga", 0.5005, 0.335, 0.5048], ["Ga", 0.6666, 0.6679, 0.5042], ["Ga", 0.8338, 0.9998, 0.5046], ["Ga", 0.6663, 0.1675, 0.504], ["Ga", 0.8336, 0.5002, 0.504], ["Ga", 0.9998, 0.834, 0.5043], ["Ga", 0.0018, 0.3344, 0.5049], ["N", 0.0, 0.5, 0.4917], ["N", 0.1667, 0.8333, 0.4917], ["N", 0.0, 0.0, 0.4917], ["N", 0.1667, 0.3333, 0.4917], ["N", 0.3333, 0.6667, 0.4917], ["N", 0.3333, 0.1667, 0.4917], ["N", 0.5, 0.5, 0.4917], ["N", 0.6667, 0.8333, 0.4917], ["N", 0.5, 0.0, 0.4917], ["N", 0.6667, 0.3333, 0.4917], ["N", 0.8333, 0.6667, 0.4917], ["N", 0.8333, 0.1667, 0.4917], ["Ga", 0.0, 0.5, 0.4529], ["Ga", 0.1667, 0.8333, 0.4529], ["Ga", 0.0, 0.0, 0.4529], ["Ga", 0.1667, 0.3333, 0.4529], ["Ga", 0.3333, 0.6667, 0.4529], ["Ga", 0.3333, 0.1667, 0.4529], ["Ga", 0.5, 0.5, 0.4529], ["Ga", 0.6667, 0.8333, 0.4529], ["Ga", 0.5, 0.0, 0.4529], ["Ga", 0.6667, 0.3333, 0.4529], ["Ga", 0.8333, 0.6667, 0.4529], ["Ga", 0.8333, 0.1667, 0.4529], ["N", 0.1667, 0.6667, 0.4402], ["N", 0.3333, 1.0, 0.4402], ["N", 0.1667, 0.1667, 0.4402], ["N", 0.3333, 0.5, 0.4402], ["N", 0.5, 0.8333, 0.4402], ["N", 0.5, 0.3333, 0.4402], ["N", 0.6667, 0.6667, 0.4402], ["N", 0.8333, 1.0, 0.4402], ["N", 0.6667, 0.1667, 0.4402], ["N", 0.8333, 0.5, 0.4402], ["N", 0.0, 0.8333, 0.4402], ["N", 1.0, 0.3333, 0.4402], ["Ga", 0.1667, 0.6667, 0.4015], ["Ga", 0.3333, 1.0, 0.4015], ["Ga", 0.1667, 0.1667, 0.4015], ["Ga", 0.3333, 0.5, 0.4015], ["Ga", 0.5, 0.8333, 0.4015], ["Ga", 0.5, 0.3333, 0.4015], ["Ga", 0.6667, 0.6667, 0.4015], ["Ga", 0.8333, 1.0, 0.4015], ["Ga", 0.6667, 0.1667, 0.4015], ["Ga", 0.8333, 0.5, 0.4015], ["Ga", 0.0, 0.8333, 0.4015], ["Ga", 1.0, 0.3333, 0.4015], ["N", 0.0, 0.5, 0.3888], ["N", 0.1667, 0.8333, 0.3888], ["N", 0.0, 0.0, 0.3888], ["N", 0.1667, 0.3333, 0.3888], ["N", 0.3333, 0.6667, 0.3888], ["N", 0.3333, 0.1667, 0.3888], ["N", 0.5, 0.5, 0.3888], ["N", 0.6667, 0.8333, 0.3888], ["N", 0.5, 0.0, 0.3888], ["N", 0.6667, 0.3333, 0.3888], ["N", 0.8333, 0.6667, 0.3888], ["N", 0.8333, 0.1667, 0.3888], ["Ga", 0.0, 0.5, 0.35], ["Ga", 0.1667, 0.8333, 0.35], ["Ga", 0.0, 0.0, 0.35], ["Ga", 0.1667, 0.3333, 0.35], ["Ga", 0.3333, 0.6667, 0.35], ["Ga", 0.3333, 0.1667, 0.35], ["Ga", 0.5, 0.5, 0.35], ["Ga", 0.6667, 0.8333, 0.35], ["Ga", 0.5, 0.0, 0.35], ["Ga", 0.6667, 0.3333, 0.35], ["Ga", 0.8333, 0.6667, 0.35], ["Ga", 0.8333, 0.1667, 0.35], ["N", 0.1667, 0.6667, 0.3373], ["N", 0.3333, 1.0, 0.3373], ["N", 0.1667, 0.1667, 0.3373], ["N", 0.3333, 0.5, 0.3373], ["N", 0.5, 0.8333, 0.3373], ["N", 0.5, 0.3333, 0.3373], ["N", 0.6667, 0.6667, 0.3373], ["N", 0.8333, 1.0, 0.3373], ["N", 0.6667, 0.1667, 0.3373], ["N", 0.8333, 0.5, 0.3373], ["N", 0.0, 0.8333, 0.3373], ["N", 1.0, 0.3333, 0.3373], ["H", 0.3333, 1.0, 0.3171], ["H", 0.1667, 0.1667, 0.3171], ["H", 0.3333, 0.5, 0.3171], ["H", 0.5, 0.8333, 0.3171], ["H", 0.6667, 0.6667, 0.3171], ["H", 0.6667, 0.1667, 0.3171], ["H", 0.8333, 0.5, 0.3171], ["H", 0.0, 0.8333, 0.3171], ["H", 1.0, 0.3333, 0.3171], ["Ga", 0.0015, 0.5, 0.0024], ["Ga", 0.166, 0.833, 0.9974], ["Ga", 0.9979, 0.003, 0.002], ["Ga", 0.1675, 0.3331, 0.0016], ["Ga", 0.3307, 0.664, 0.9986], ["Ga", 0.3323, 0.1664, 0.0011], ["Ga", 0.497, 0.5027, 0.9986], ["Ga", 0.6718, 0.837, 0.9987], ["Ga", 0.5004, 0.0029, 0.9998], ["Ga", 0.6654, 0.3327, 0.0006], ["Ga", 0.8315, 0.663, 0.001], ["Ga", 0.8302, 0.1669, 0.0015], ["N", 0.1681, 0.6698, 0.0123], ["N", 0.3307, 0.9974, 0.0121], ["N", 0.1668, 0.1669, 0.0143], ["N", 0.333, 0.5016, 0.0132], ["N", 0.5004, 0.8327, 0.0103], ["N", 0.4997, 0.3366, 0.0119], ["N", 0.6664, 0.6684, 0.0124], ["N", 0.8298, 0.0, 0.014], ["N", 0.6642, 0.1676, 0.0139], ["N", 0.8327, 0.4986, 0.0137], ["N", 0.9995, 0.8331, 0.0115], ["N", 0.9997, 0.332, 0.0131], ["Ga", 0.1679, 0.6681, 0.0511], ["Ga", 0.3327, 0.9991, 0.051], ["Ga", 0.1669, 0.1669, 0.0522], ["Ga", 0.334, 0.5007, 0.0514], ["Ga", 0.5004, 0.8331, 0.0504], ["Ga", 0.5002, 0.3344, 0.051], ["Ga", 0.6663, 0.6671, 0.051], ["Ga", 0.8323, 0.9994, 0.0519], ["Ga", 0.6662, 0.1668, 0.0519], ["Ga", 0.8328, 0.4996, 0.0519], ["Ga", 0.0006, 0.8332, 0.0509], ["Ga", 0.0, 0.3327, 0.0518], ["N", 0.0, 0.5, 0.0641], ["N", 0.1667, 0.8333, 0.0641], ["N", 0.0, 0.0, 0.0641], ["N", 0.1667, 0.3333, 0.0641], ["N", 0.3333, 0.6667, 0.0641], ["N", 0.3333, 0.1667, 0.0641], ["N", 0.5, 0.5, 0.0641], ["N", 0.6667, 0.8333, 0.0641], ["N", 0.5, 0.0, 0.0641], ["N", 0.6667, 0.3333, 0.0641], ["N", 0.8333, 0.6667, 0.0641], ["N", 0.8333, 0.1667, 0.0641], ["Ga", 0.0, 0.5, 0.1029], ["Ga", 0.1667, 0.8333, 0.1029], ["Ga", 0.0, 0.0, 0.1029], ["Ga", 0.1667, 0.3333, 0.1029], ["Ga", 0.3333, 0.6667, 0.1029], ["Ga", 0.3333, 0.1667, 0.1029], ["Ga", 0.5, 0.5, 0.1029], ["Ga", 0.6667, 0.8333, 0.1029], ["Ga", 0.5, 0.0, 0.1029], ["Ga", 0.6667, 0.3333, 0.1029], ["Ga", 0.8333, 0.6667, 0.1029], ["Ga", 0.8333, 0.1667, 0.1029], ["N", 0.1667, 0.6667, 0.1156], ["N", 0.3333, 1.0, 0.1156], ["N", 0.1667, 0.1667, 0.1156], ["N", 0.3333, 0.5, 0.1156], ["N", 0.5, 0.8333, 0.1156], ["N", 0.5, 0.3333, 0.1156], ["N", 0.6667, 0.6667, 0.1156], ["N", 0.8333, 1.0, 0.1156], ["N", 0.6667, 0.1667, 0.1156], ["N", 0.8333, 0.5, 0.1156], ["N", 0.0, 0.8333, 0.1156], ["N", 1.0, 0.3333, 0.1156], ["Ga", 0.1667, 0.6667, 0.1543], ["Ga", 0.3333, 1.0, 0.1543], ["Ga", 0.1667, 0.1667, 0.1543], ["Ga", 0.3333, 0.5, 0.1543], ["Ga", 0.5, 0.8333, 0.1543], ["Ga", 0.5, 0.3333, 0.1543], ["Ga", 0.6667, 0.6667, 0.1543], ["Ga", 0.8333, 1.0, 0.1543], ["Ga", 0.6667, 0.1667, 0.1543], ["Ga", 0.8333, 0.5, 0.1543], ["Ga", 0.0, 0.8333, 0.1543], ["Ga", 1.0, 0.3333, 0.1543], ["N", 0.0, 0.5, 0.167], ["N", 0.1667, 0.8333, 0.167], ["N", 0.0, 0.0, 0.167], ["N", 0.1667, 0.3333, 0.167], ["N", 0.3333, 0.6667, 0.167], ["N", 0.3333, 0.1667, 0.167], ["N", 0.5, 0.5, 0.167], ["N", 0.6667, 0.8333, 0.167], ["N", 0.5, 0.0, 0.167], ["N", 0.6667, 0.3333, 0.167], ["N", 0.8333, 0.6667, 0.167], ["N", 0.8333, 0.1667, 0.167], ["Ga", 0.0, 0.5, 0.2058], ["Ga", 0.1667, 0.8333, 0.2058], ["Ga", 0.0, 0.0, 0.2058], ["Ga", 0.1667, 0.3333, 0.2058], ["Ga", 0.3333, 0.6667, 0.2058], ["Ga", 0.3333, 0.1667, 0.2058], ["Ga", 0.5, 0.5, 0.2058], ["Ga", 0.6667, 0.8333, 0.2058], ["Ga", 0.5, 0.0, 0.2058], ["Ga", 0.6667, 0.3333, 0.2058], ["Ga", 0.8333, 0.6667, 0.2058], ["Ga", 0.8333, 0.1667, 0.2058], ["N", 0.1667, 0.6667, 0.2185], ["N", 0.3333, 1.0, 0.2185], ["N", 0.1667, 0.1667, 0.2185], ["N", 0.3333, 0.5, 0.2185], ["N", 0.5, 0.8333, 0.2185], ["N", 0.5, 0.3333, 0.2185], ["N", 0.6667, 0.6667, 0.2185], ["N", 0.8333, 1.0, 0.2185], ["N", 0.6667, 0.1667, 0.2185], ["N", 0.8333, 0.5, 0.2185], ["N", 0.0, 0.8333, 0.2185], ["N", 1.0, 0.3333, 0.2185], ["H", 0.3333, 1.0, 0.2387], ["H", 0.1667, 0.1667, 0.2387], ["H", 0.3333, 0.5, 0.2387], ["H", 0.5, 0.8333, 0.2387], ["H", 0.6667, 0.6667, 0.2387], ["H", 0.6667, 0.1667, 0.2387], ["H", 0.8333, 0.5, 0.2387], ["H", 0.0, 0.8333, 0.2387], ["H", 1.0, 0.3333, 0.2387], ["O", 0.3698, 0.9106, 0.6952], ["O", 0.8002, 0.1436, 0.9657], ["Nb", 0.5101, 0.9908, 0.6669], ["O", 0.7812, 0.9745, 0.8483], ["Nb", 0.4894, 0.7065, 0.6109], ["O", 0.7546, 0.4756, 0.7531], ["Nb", 0.7068, 0.3245, 0.673], ["O", 0.9913, 0.0482, 0.9673], ["O", 0.5778, 0.0522, 0.8676], ["Al", 0.8386, 0.0299, 0.9475], ["Nb", 0.7173, 0.0251, 0.8794], ["Nb", 0.3068, 0.4789, 0.6685], ["O", 0.1077, 0.9839, 0.9288], ["O", 0.5336, 0.1678, 0.6813], ["O", 0.1569, 0.8198, 0.9606], ["O", 0.5463, 0.8803, 0.635], ["O", 0.0873, 0.5164, 0.7835], ["Nb", 0.5016, 0.5991, 0.7915], ["O", 0.3305, 0.1459, 0.5911], ["O", 0.5042, 0.5447, 0.9629], ["O", 0.2682, 0.202, 0.8399], ["O", 0.4288, 0.5928, 0.9122], ["O", 0.5918, 0.5012, 0.7915], ["O", 0.9701, 0.6455, 0.9207], ["Nb", 0.6521, 0.1592, 0.9406], ["O", 0.8296, 0.283, 0.6886], ["O", 0.1803, 0.0385, 0.6316], ["O", 0.9864, 0.4937, 0.9659], ["O", 0.9297, 0.1063, 0.6969], ["O", 0.1833, 0.8449, 0.5909], ["O", 0.6166, 0.8242, 0.8868], ["O", 0.1258, 0.3993, 0.6905], ["O", 0.1981, 0.3067, 0.649], ["O", 0.7858, 0.4393, 0.6434], ["Al", 0.6727, 0.6674, 0.9516], ["O", 0.5371, 0.1402, 0.9133], ["O", 0.7405, 0.4707, 0.6972], ["Al", 0.8245, 0.0058, 0.6703], ["O", 0.8106, 0.6545, 0.59], ["O", 0.34, 0.6907, 0.5921], ["O", 0.6362, 0.1462, 0.6405], ["O", 0.9699, 0.723, 0.6302], ["O", 0.883, 0.2093, 0.881], ["O", 0.2264, 0.3286, 0.5915], ["Nb", 0.0608, 0.2656, 0.8951], ["O", 0.0432, 0.6829, 0.6987], ["O", 0.807, 0.1708, 0.5896], ["Nb", 0.3982, 0.0234, 0.8845], ["O", 0.6451, 0.7006, 0.7608], ["O", 0.3207, 0.1304, 0.8886], ["O", 0.521, 0.5879, 0.5898], ["O", 0.1907, 0.338, 0.9652], ["O", 0.6972, 0.6449, 0.9178], ["O", 0.1874, 0.3933, 0.8668], ["O", 0.9831, 0.147, 0.9259], ["O", 0.2984, 0.8679, 0.9079], ["O", 0.8069, 0.3433, 0.9224], ["Nb", 0.7019, 0.0534, 0.6165], ["O", 0.8804, 0.8947, 0.656], ["O", 0.654, 0.9692, 0.6808], ["Nb", 0.2274, 0.7263, 0.7003], ["O", 0.7207, 0.8441, 0.9612], ["O", 0.6833, 0.33, 0.9639], ["Nb", 0.1649, 0.4986, 0.7561], ["O", 0.5155, 0.0369, 0.964], ["Nb", 0.5871, 0.6436, 0.8905], ["Nb", 0.143, 0.0069, 0.8611], ["O", 0.4892, 0.4738, 0.8698], ["Nb", 0.3266, 0.9866, 0.6088], ["Nb", 0.166, 0.1603, 0.9444], ["O", 0.3482, 0.9335, 0.6423], ["O", 0.4933, 0.0141, 0.5919], ["Nb", 0.8788, 0.5528, 0.7242], ["O", 0.735, 0.7026, 0.8594], ["O", 0.9976, 0.9329, 0.8358], ["Nb", 0.8418, 0.5257, 0.6087], ["O", 0.8443, 0.0887, 0.639], ["O", 0.4358, 0.5946, 0.6412], ["O", 0.0733, 0.8655, 0.8855], ["O", 0.2777, 0.6447, 0.6742], ["O", 0.4468, 0.3378, 0.6298], ["O", 0.9675, 0.9583, 0.594], ["O", 0.7971, 0.6229, 0.9645], ["Nb", 0.984, 0.2819, 0.7104], ["O", 0.0765, 0.1224, 0.8787], ["O", 0.3042, 0.1629, 0.9653], ["Nb", 0.9869, 0.8935, 0.6275], ["Nb", 0.273, 0.2511, 0.6206], ["O", 0.3004, 0.6288, 0.9625], ["Nb", 0.7955, 0.8225, 0.8321], ["Nb", 0.7703, 0.646, 0.7694], ["O", 0.8469, 0.7402, 0.801], ["Nb", 0.2843, 0.4948, 0.9384], ["O", 0.9116, 0.7219, 0.7414], ["O", 0.409, 0.464, 0.6921], ["O", 0.1306, 0.4484, 0.9175], ["O", 0.6963, 0.3724, 0.5914], ["O", 0.7162, 0.0359, 0.9205], ["O", 0.659, 0.8735, 0.593], ["Nb", 0.126, 0.827, 0.9241], ["O", 0.6165, 0.7602, 0.8125], ["O", 0.2511, 0.3032, 0.9188], ["O", 0.2454, 0.6687, 0.7336], ["O", 0.9875, 0.5203, 0.5919], ["Nb", 0.8574, 0.4923, 0.944], ["O", 0.2935, 0.9627, 0.8526], ["O", 0.3654, 0.4935, 0.8192], ["Nb", 0.3256, 0.3806, 0.8489], ["O", 0.0755, 0.3026, 0.7432], ["O", 0.9753, 0.454, 0.7301], ["O", 0.3485, 0.544, 0.7671]]}, "structure_after_r2scan": {"lattice_angstrom": [[9.567, 5.524, 0.0], [-9.567, 5.524, 0.0], [0.0, 0.0, 50.48]], "sites_fractional": [["Ga", 0.001, 0.5018, 0.5551], ["Ga", 0.1673, 0.8348, 0.5548], ["Ga", 0.0017, 0.0022, 0.5572], ["Ga", 0.1675, 0.3326, 0.5556], ["Ga", 0.3332, 0.6687, 0.5554], ["Ga", 0.334, 0.1692, 0.5555], ["Ga", 0.5035, 0.5091, 0.5565], ["Ga", 0.6696, 0.8393, 0.5561], ["Ga", 0.5022, 0.005, 0.5549], ["Ga", 0.6703, 0.3428, 0.5565], ["Ga", 0.8359, 0.6725, 0.5562], ["Ga", 0.8336, 0.1713, 0.5541], ["N", 0.1675, 0.6685, 0.5431], ["N", 0.3344, 0.0025, 0.5427], ["N", 0.167, 0.1659, 0.5428], ["N", 0.3331, 0.5016, 0.5433], ["N", 0.5012, 0.8369, 0.5431], ["N", 0.5007, 0.3394, 0.5443], ["N", 0.6716, 0.6738, 0.5432], ["N", 0.8366, 0.004, 0.5433], ["N", 0.6661, 0.1741, 0.5428], ["N", 0.837, 0.5067, 0.5426], ["N", 0.0021, 0.8369, 0.5432], ["N", 0.0026, 0.3367, 0.5431], ["Ga", 0.1668, 0.6669, 0.5043], ["Ga", 0.3335, 0.0005, 0.5042], ["Ga", 0.1663, 0.1659, 0.5045], ["Ga", 0.3334, 0.5, 0.5046], ["Ga", 0.5004, 0.8338, 0.5045], ["Ga", 0.5002, 0.3344, 0.505], ["Ga", 0.6677, 0.6678, 0.5046], ["Ga", 0.8341, 1.0, 0.5046], ["Ga", 0.6662, 0.168, 0.5043], ["Ga", 0.8337, 0.5011, 0.5044], ["Ga", 0.9999, 0.8338, 0.5046], ["Ga", 0.0008, 0.334, 0.5043], ["N", 0.0, 0.5, 0.4917], ["N", 0.1667, 0.8333, 0.4917], ["N", 0.0, 0.0, 0.4917], ["N", 0.1667, 0.3333, 0.4917], ["N", 0.3333, 0.6667, 0.4917], ["N", 0.3333, 0.1667, 0.4917], ["N", 0.5, 0.5, 0.4917], ["N", 0.6667, 0.8333, 0.4917], ["N", 0.5, 0.0, 0.4917], ["N", 0.6667, 0.3333, 0.4917], ["N", 0.8333, 0.6667, 0.4917], ["N", 0.8333, 0.1667, 0.4917], ["Ga", 0.0, 0.5, 0.4529], ["Ga", 0.1667, 0.8333, 0.4529], ["Ga", 0.0, 0.0, 0.4529], ["Ga", 0.1667, 0.3333, 0.4529], ["Ga", 0.3333, 0.6667, 0.4529], ["Ga", 0.3333, 0.1667, 0.4529], ["Ga", 0.5, 0.5, 0.4529], ["Ga", 0.6667, 0.8333, 0.4529], ["Ga", 0.5, 0.0, 0.4529], ["Ga", 0.6667, 0.3333, 0.4529], ["Ga", 0.8333, 0.6667, 0.4529], ["Ga", 0.8333, 0.1667, 0.4529], ["N", 0.1667, 0.6667, 0.4402], ["N", 0.3333, 1.0, 0.4402], ["N", 0.1667, 0.1667, 0.4402], ["N", 0.3333, 0.5, 0.4402], ["N", 0.5, 0.8333, 0.4402], ["N", 0.5, 0.3333, 0.4402], ["N", 0.6667, 0.6667, 0.4402], ["N", 0.8333, 1.0, 0.4402], ["N", 0.6667, 0.1667, 0.4402], ["N", 0.8333, 0.5, 0.4402], ["N", 0.0, 0.8333, 0.4402], ["N", 1.0, 0.3333, 0.4402], ["Ga", 0.1667, 0.6667, 0.4015], ["Ga", 0.3333, 1.0, 0.4015], ["Ga", 0.1667, 0.1667, 0.4015], ["Ga", 0.3333, 0.5, 0.4015], ["Ga", 0.5, 0.8333, 0.4015], ["Ga", 0.5, 0.3333, 0.4015], ["Ga", 0.6667, 0.6667, 0.4015], ["Ga", 0.8333, 1.0, 0.4015], ["Ga", 0.6667, 0.1667, 0.4015], ["Ga", 0.8333, 0.5, 0.4015], ["Ga", 0.0, 0.8333, 0.4015], ["Ga", 1.0, 0.3333, 0.4015], ["N", 0.0, 0.5, 0.3888], ["N", 0.1667, 0.8333, 0.3888], ["N", 0.0, 0.0, 0.3888], ["N", 0.1667, 0.3333, 0.3888], ["N", 0.3333, 0.6667, 0.3888], ["N", 0.3333, 0.1667, 0.3888], ["N", 0.5, 0.5, 0.3888], ["N", 0.6667, 0.8333, 0.3888], ["N", 0.5, 0.0, 0.3888], ["N", 0.6667, 0.3333, 0.3888], ["N", 0.8333, 0.6667, 0.3888], ["N", 0.8333, 0.1667, 0.3888], ["Ga", 0.0, 0.5, 0.35], ["Ga", 0.1667, 0.8333, 0.35], ["Ga", 0.0, 0.0, 0.35], ["Ga", 0.1667, 0.3333, 0.35], ["Ga", 0.3333, 0.6667, 0.35], ["Ga", 0.3333, 0.1667, 0.35], ["Ga", 0.5, 0.5, 0.35], ["Ga", 0.6667, 0.8333, 0.35], ["Ga", 0.5, 0.0, 0.35], ["Ga", 0.6667, 0.3333, 0.35], ["Ga", 0.8333, 0.6667, 0.35], ["Ga", 0.8333, 0.1667, 0.35], ["N", 0.1667, 0.6667, 0.3373], ["N", 0.3333, 1.0, 0.3373], ["N", 0.1667, 0.1667, 0.3373], ["N", 0.3333, 0.5, 0.3373], ["N", 0.5, 0.8333, 0.3373], ["N", 0.5, 0.3333, 0.3373], ["N", 0.6667, 0.6667, 0.3373], ["N", 0.8333, 1.0, 0.3373], ["N", 0.6667, 0.1667, 0.3373], ["N", 0.8333, 0.5, 0.3373], ["N", 0.0, 0.8333, 0.3373], ["N", 1.0, 0.3333, 0.3373], ["H", 0.3333, 1.0, 0.3171], ["H", 0.1667, 0.1667, 0.3171], ["H", 0.3333, 0.5, 0.3171], ["H", 0.5, 0.8333, 0.3171], ["H", 0.6667, 0.6667, 0.3171], ["H", 0.6667, 0.1667, 0.3171], ["H", 0.8333, 0.5, 0.3171], ["H", 0.0, 0.8333, 0.3171], ["H", 1.0, 0.3333, 0.3171], ["Ga", 0.0003, 0.4971, 0.0021], ["Ga", 0.1661, 0.8304, 0.9975], ["Ga", 0.9976, 0.0001, 0.0022], ["Ga", 0.1672, 0.3299, 0.0012], ["Ga", 0.3294, 0.6598, 0.9979], ["Ga", 0.3317, 0.1632, 0.0012], ["Ga", 0.4962, 0.4991, 0.999], ["Ga", 0.6714, 0.8328, 0.9984], ["Ga", 0.5002, 0.0001, 0.9995], ["Ga", 0.6651, 0.3297, 0.0002], ["Ga", 0.8316, 0.6599, 0.0014], ["Ga", 0.8295, 0.1633, 0.0011], ["N", 0.1677, 0.6665, 0.0121], ["N", 0.331, 0.9948, 0.0122], ["N", 0.1665, 0.1645, 0.0143], ["N", 0.332, 0.4985, 0.0131], ["N", 0.4998, 0.8292, 0.01], ["N", 0.4994, 0.3333, 0.0119], ["N", 0.6661, 0.6655, 0.0126], ["N", 0.829, 0.9967, 0.0138], ["N", 0.6643, 0.1649, 0.0137], ["N", 0.8321, 0.4951, 0.0138], ["N", 0.9998, 0.8306, 0.0116], ["N", 0.9993, 0.3291, 0.0128], ["Ga", 0.1678, 0.6676, 0.0509], ["Ga", 0.3328, 0.9988, 0.051], ["Ga", 0.1669, 0.1669, 0.0521], ["Ga", 0.3336, 0.5004, 0.0513], ["Ga", 0.5002, 0.8325, 0.0501], ["Ga", 0.5002, 0.334, 0.051], ["Ga", 0.6662, 0.6669, 0.0511], ["Ga", 0.832, 0.9991, 0.0518], ["Ga", 0.6662, 0.1665, 0.0517], ["Ga", 0.8327, 0.499, 0.0519], ["Ga", 0.0007, 0.8329, 0.051], ["Ga", 1.0, 0.3324, 0.0516], ["N", 0.0, 0.5, 0.0641], ["N", 0.1667, 0.8333, 0.0641], ["N", 0.0, 0.0, 0.0641], ["N", 0.1667, 0.3333, 0.0641], ["N", 0.3333, 0.6667, 0.0641], ["N", 0.3333, 0.1667, 0.0641], ["N", 0.5, 0.5, 0.0641], ["N", 0.6667, 0.8333, 0.0641], ["N", 0.5, 0.0, 0.0641], ["N", 0.6667, 0.3333, 0.0641], ["N", 0.8333, 0.6667, 0.0641], ["N", 0.8333, 0.1667, 0.0641], ["Ga", 0.0, 0.5, 0.1029], ["Ga", 0.1667, 0.8333, 0.1029], ["Ga", 0.0, 0.0, 0.1029], ["Ga", 0.1667, 0.3333, 0.1029], ["Ga", 0.3333, 0.6667, 0.1029], ["Ga", 0.3333, 0.1667, 0.1029], ["Ga", 0.5, 0.5, 0.1029], ["Ga", 0.6667, 0.8333, 0.1029], ["Ga", 0.5, 0.0, 0.1029], ["Ga", 0.6667, 0.3333, 0.1029], ["Ga", 0.8333, 0.6667, 0.1029], ["Ga", 0.8333, 0.1667, 0.1029], ["N", 0.1667, 0.6667, 0.1156], ["N", 0.3333, 1.0, 0.1156], ["N", 0.1667, 0.1667, 0.1156], ["N", 0.3333, 0.5, 0.1156], ["N", 0.5, 0.8333, 0.1156], ["N", 0.5, 0.3333, 0.1156], ["N", 0.6667, 0.6667, 0.1156], ["N", 0.8333, 1.0, 0.1156], ["N", 0.6667, 0.1667, 0.1156], ["N", 0.8333, 0.5, 0.1156], ["N", 0.0, 0.8333, 0.1156], ["N", 1.0, 0.3333, 0.1156], ["Ga", 0.1667, 0.6667, 0.1543], ["Ga", 0.3333, 1.0, 0.1543], ["Ga", 0.1667, 0.1667, 0.1543], ["Ga", 0.3333, 0.5, 0.1543], ["Ga", 0.5, 0.8333, 0.1543], ["Ga", 0.5, 0.3333, 0.1543], ["Ga", 0.6667, 0.6667, 0.1543], ["Ga", 0.8333, 1.0, 0.1543], ["Ga", 0.6667, 0.1667, 0.1543], ["Ga", 0.8333, 0.5, 0.1543], ["Ga", 0.0, 0.8333, 0.1543], ["Ga", 1.0, 0.3333, 0.1543], ["N", 0.0, 0.5, 0.167], ["N", 0.1667, 0.8333, 0.167], ["N", 0.0, 0.0, 0.167], ["N", 0.1667, 0.3333, 0.167], ["N", 0.3333, 0.6667, 0.167], ["N", 0.3333, 0.1667, 0.167], ["N", 0.5, 0.5, 0.167], ["N", 0.6667, 0.8333, 0.167], ["N", 0.5, 0.0, 0.167], ["N", 0.6667, 0.3333, 0.167], ["N", 0.8333, 0.6667, 0.167], ["N", 0.8333, 0.1667, 0.167], ["Ga", 0.0, 0.5, 0.2058], ["Ga", 0.1667, 0.8333, 0.2058], ["Ga", 0.0, 0.0, 0.2058], ["Ga", 0.1667, 0.3333, 0.2058], ["Ga", 0.3333, 0.6667, 0.2058], ["Ga", 0.3333, 0.1667, 0.2058], ["Ga", 0.5, 0.5, 0.2058], ["Ga", 0.6667, 0.8333, 0.2058], ["Ga", 0.5, 0.0, 0.2058], ["Ga", 0.6667, 0.3333, 0.2058], ["Ga", 0.8333, 0.6667, 0.2058], ["Ga", 0.8333, 0.1667, 0.2058], ["N", 0.1667, 0.6667, 0.2185], ["N", 0.3333, 1.0, 0.2185], ["N", 0.1667, 0.1667, 0.2185], ["N", 0.3333, 0.5, 0.2185], ["N", 0.5, 0.8333, 0.2185], ["N", 0.5, 0.3333, 0.2185], ["N", 0.6667, 0.6667, 0.2185], ["N", 0.8333, 1.0, 0.2185], ["N", 0.6667, 0.1667, 0.2185], ["N", 0.8333, 0.5, 0.2185], ["N", 0.0, 0.8333, 0.2185], ["N", 1.0, 0.3333, 0.2185], ["H", 0.3333, 1.0, 0.2387], ["H", 0.1667, 0.1667, 0.2387], ["H", 0.3333, 0.5, 0.2387], ["H", 0.5, 0.8333, 0.2387], ["H", 0.6667, 0.6667, 0.2387], ["H", 0.6667, 0.1667, 0.2387], ["H", 0.8333, 0.5, 0.2387], ["H", 0.0, 0.8333, 0.2387], ["H", 1.0, 0.3333, 0.2387], ["O", 0.3689, 0.8354, 0.6909], ["O", 0.7999, 0.1346, 0.9653], ["Nb", 0.5148, 0.9567, 0.668], ["O", 0.7764, 0.9406, 0.8486], ["Nb", 0.4839, 0.6872, 0.6115], ["O", 0.7789, 0.426, 0.7575], ["Nb", 0.734, 0.2806, 0.6721], ["O", 0.9901, 0.0392, 0.9673], ["O", 0.5742, 0.0178, 0.8676], ["Al", 0.8384, 0.0206, 0.9471], ["Nb", 0.7199, 0.0015, 0.8794], ["Nb", 0.3029, 0.4084, 0.662], ["O", 0.1057, 0.9729, 0.9287], ["O", 0.5661, 0.1274, 0.6866], ["O", 0.158, 0.8127, 0.9608], ["O", 0.5363, 0.8643, 0.6334], ["O", 0.1076, 0.4619, 0.7817], ["Nb", 0.5144, 0.5557, 0.7892], ["O", 0.325, 0.1469, 0.5924], ["O", 0.5024, 0.5356, 0.9633], ["O", 0.2711, 0.1813, 0.84], ["O", 0.4317, 0.579, 0.9123], ["O", 0.6011, 0.4563, 0.7929], ["O", 0.9712, 0.6365, 0.921], ["Nb", 0.6531, 0.1496, 0.9401], ["O", 0.8679, 0.247, 0.6839], ["O", 0.1579, 0.0008, 0.6315], ["O", 0.9802, 0.4867, 0.9658], ["O", 0.9352, 0.0453, 0.6941], ["O", 0.1802, 0.8416, 0.5921], ["O", 0.638, 0.8059, 0.8901], ["O", 0.1626, 0.3304, 0.6952], ["O", 0.1147, 0.2392, 0.6469], ["O", 0.8028, 0.4115, 0.6434], ["Al", 0.6705, 0.6556, 0.9517], ["O", 0.5401, 0.1233, 0.9121], ["O", 0.7575, 0.4126, 0.6997], ["Al", 0.8269, 0.9626, 0.6667], ["O", 0.8564, 0.6871, 0.5934], ["O", 0.3366, 0.6732, 0.5922], ["O", 0.6514, 0.1318, 0.6415], ["O", 0.9862, 0.6895, 0.633], ["O", 0.882, 0.1879, 0.8803], ["O", 0.1621, 0.2981, 0.5909], ["Nb", 0.0627, 0.2511, 0.8939], ["O", 0.048, 0.6312, 0.7017], ["O", 0.8029, 0.1618, 0.5896], ["Nb", 0.3973, 0.001, 0.8842], ["O", 0.6629, 0.6533, 0.7607], ["O", 0.3235, 0.1104, 0.8887], ["O", 0.5203, 0.5689, 0.5909], ["O", 0.1894, 0.3287, 0.9648], ["O", 0.6929, 0.6076, 0.9191], ["O", 0.1878, 0.3761, 0.8655], ["O", 0.9837, 0.1367, 0.9255], ["O", 0.2969, 0.8485, 0.9084], ["O", 0.8048, 0.333, 0.9223], ["Nb", 0.7007, 0.0348, 0.6155], ["O", 0.8635, 0.8445, 0.6486], ["O", 0.6603, 0.9281, 0.6784], ["Nb", 0.2223, 0.6515, 0.6984], ["O", 0.72, 0.8338, 0.9608], ["O", 0.6795, 0.3215, 0.9636], ["Nb", 0.1757, 0.4306, 0.7541], ["O", 0.5157, 0.0293, 0.9637], ["Nb", 0.591, 0.6188, 0.8914], ["Nb", 0.1441, 0.9881, 0.8603], ["O", 0.485, 0.45, 0.8708], ["Nb", 0.3271, 0.9899, 0.6099], ["Nb", 0.1641, 0.1487, 0.9442], ["O", 0.3681, 0.9592, 0.6432], ["O", 0.4907, 0.0117, 0.5921], ["Nb", 0.8909, 0.495, 0.7267], ["O", 0.7328, 0.6758, 0.8598], ["O", 0.9981, 0.9083, 0.8354], ["Nb", 0.8606, 0.5179, 0.6115], ["O", 0.8404, 0.0519, 0.6365], ["O", 0.4289, 0.5823, 0.6417], ["O", 0.0752, 0.8521, 0.8859], ["O", 0.231, 0.5484, 0.6715], ["O", 0.3545, 0.3202, 0.6315], ["O", 0.0032, 0.9903, 0.5938], ["O", 0.7961, 0.6155, 0.9654], ["Nb", 0.9995, 0.2192, 0.7096], ["O", 0.08, 0.1071, 0.8785], ["O", 0.3019, 0.1532, 0.9655], ["Nb", 0.9768, 0.845, 0.6219], ["Nb", 0.182, 0.1937, 0.6179], ["O", 0.298, 0.617, 0.9619], ["Nb", 0.7951, 0.7915, 0.8317], ["Nb", 0.7879, 0.5999, 0.7715], ["O", 0.8566, 0.6986, 0.8027], ["Nb", 0.283, 0.4834, 0.9377], ["O", 0.9217, 0.6688, 0.7432], ["O", 0.4191, 0.4032, 0.6835], ["O", 0.1307, 0.4351, 0.9164], ["O", 0.7012, 0.3993, 0.5915], ["O", 0.7168, 0.0238, 0.9206], ["O", 0.6576, 0.8582, 0.5927], ["Nb", 0.1272, 0.8166, 0.9242], ["O", 0.6279, 0.7245, 0.8103], ["O", 0.2517, 0.291, 0.9184], ["O", 0.2588, 0.5987, 0.7308], ["O", 0.99, 0.5015, 0.592], ["Nb", 0.8513, 0.4837, 0.9435], ["O", 0.2911, 0.9392, 0.8526], ["O", 0.3783, 0.4718, 0.8185], ["Nb", 0.3276, 0.3612, 0.8483], ["O", 0.0667, 0.2299, 0.7446], ["O", 0.9892, 0.3946, 0.7284], ["O", 0.3604, 0.4748, 0.765]]}, "definitions": "The barrier for holes is the channel's valence edge less the insulator's, and that for electrons is the insulator's conduction edge less the channel's. By our own rule, the glass's valence edge passes over one filled level for every 20 anions, which in oxides usually puts it 0.2 to 0.7 eV under the highest, and with nitrogen can put it further. Its conduction edge passes over up to as many empty levels that are spread over fewer than ten atoms.", "run_times": ["r²SCAN and HSE06 on the channel's crystal (4 atoms): 11 s on 16 vCPUs (Intel Xeon).", "melt, quench and vibrations of the glass with PET-MAD, 6 runs (102 atoms): 1,402 to 2,180 s each on 4 vCPUs (AMD EPYC).", "r²SCAN relaxation of the glass in the DFT code, 6 runs (102 atoms): 174 to 1,583 s each on 16 vCPUs (AMD EPYC, Intel Xeon).", "levels of the glass in the DFT code, once with HSE06 and twice with dielectric-dependent PBE0, 6 runs (102 atoms): 289 to 652 s each on 16 vCPUs (AMD EPYC, Intel Xeon).", "melt and quench of the insulator on the channel with PET-MAD, 10 runs (279 atoms): 1,308 to 8,307 s each on 16 vCPUs (AMD EPYC).", "r²SCAN relaxation of the stack in the DFT code, 10 runs (369 atoms): 418 to 796 s each on 16 vCPUs (AMD EPYC, Intel Xeon)."]}